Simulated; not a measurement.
{"formula": "EuYb2SbBr3", "space_group": "P4/mmm", "property": "magnetic ground state among collinear orders", "method": {"name": "r²SCAN+rVV10", "program": "dft", "known_error": "On compounds whose moments are Eu's in our tests, it told rightly whether a magnet has a net moment or is an antiferromagnet in 40 of 65, gave a net moment to 25 of the 51 antiferromagnets, and gave moments to all 6 that have no magnetic order. Its competing phases and elements may have used any of our builds. Put on one zero, their energies agreed within 0.13 meV per atom in nine of ten, but about one magnetic run in fifty ended in another state."}, "notes": ["The moments are spins alone, and a site's is that within a sphere whose radius is about 0.4 of its atom's shortest bond.", "The values with spin–orbit coupling rest on a further run, with no atom moved and the spins started along c. All the others leave it out.", "The polarisation is averaged over about 0.1 eV.", "r²SCAN can make the volume of a compound of divalent Eu 5% too small. r²SCAN binds trivalent Yb too weakly, by about 0.6 eV for each Yb atom beyond its usual error, and divalent YbCl₂ by 0.4, in our tests against measurement."], "caution": "Some of these results are doubtful; see the notes after them.", "structure": {"cell": {"a": 6.049, "c": 6.157}, "sites": [["Eu", "1a", 0, 0, 0], ["Yb", "2e", 0, 0.5, 0.5], ["Sb", "1b", 0, 0, 0.5], ["Br", "1d", 0.5, 0.5, 0.5], ["Br", "2f", 0, 0.5, 0]], "relaxed_in": "r²SCAN+rVV10", "starting_structure": "a calculated one from the Open Quantum Materials Database"}, "values": {"magnetic_order": "ferromagnetic", "kind_of_order_is_decided_in_this_method": false, "net_moment_μB_per_formula_unit": 7.0, "magnetisation_T": 0.36, "site_moments_μB": {"Eu": 6.86}, "spin_polarisation_at_fermi_level_percent": 65, "whole_band_gap_of_the_insulating_spin_eV": 0.18, "with_spin_orbit": {"sizes_of_spin_moments_μB": {"Eu": 6.84}, "net_spin_moment_μB_per_formula_unit": 7.04}, "without_it_on_the_same_k_points": {"sizes_of_spin_moments_μB": {"Eu": 6.86}, "net_spin_moment_μB_per_formula_unit": 7.01}, "list_of_orders": [{"order": "parallel spins", "energy_meV_per_magnetic_atom": 0}, {"order": "spins opposed in none of the Eu–Eu pairs at 6.05 Å and all at 6.16 Å", "energy_meV_per_magnetic_atom": 2.2}, {"order": "spins opposed in half of the Eu–Eu pairs at 6.05 Å and all at 6.16 Å", "energy_meV_per_magnetic_atom": 2.8}, {"order": "spins opposed in half of the Eu–Eu pairs at 6.05 Å and none at 6.16 Å", "energy_meV_per_magnetic_atom": 3.8}, {"order": "spins opposed in all of the Eu–Eu pairs at 6.05 Å and all at 6.16 Å", "energy_meV_per_magnetic_atom": 4.0}]}, "ground_state": {"method": "r²SCAN+rVV10", "program": "dft", "energy_above_hull_meV_per_atom": 57}, "notes_on_the_results": {"notes": ["By their coarse meshes of k-points, the list's energies can be several meV off.", "The magnetic order is undecided, since the lowest states are too close to rank with confidence. One of them has opposed spins and no net moment, and the values are for another. The pairs that Br bridges at over 140° are Eu–Br–Eu at 6.05 Å (180°).", "This is the lowest state found from eight collinear starts. The list's distances and energies, per Eu, are from rougher runs with fewer k-points, on the structure relaxed from parallel spins. With the full k-points, and relaxed only where that promised a gain, the best other state lies 1.9 meV per Eu higher. The list leaves out further states, from +7.0 up.", "It is a half-metal, with its gap in the minority spin. The polarisation's average reaches an edge of that gap, so the polarisation isn't a half-metal's 100% in the other spin, and the crystal may only be near one. r²SCAN puts europium's and ytterbium's filled 4f states too high, which often closes a gap, and then makes its magnetic order and spin polarisation unreliable. In that functional the crystal's electrons nearly fill whole bands, so the real one may well be a semiconductor.", "Spin–orbit coupling takes the ground state's density of states at the Fermi level from 0.09 to 5.02 per eV per atom. So large a change may come from a sharp peak, and is then unreliable.", "r²SCAN+rVV10 can choose the wrong magnetic order in a metal."]}}